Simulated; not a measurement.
{"formula": "Co2(SeO3)F2", "space_group": "Pnma", "property": "Bader charges", "method": {"name": "r²SCAN+U (U = 2.3 eV on Co), with Bader's analysis of the density", "program": "our DFT code", "known_error": "In our tests on over 100 crystals, our DFT code's and VASP's mean charges of an element differed by 0.01 e in the median, and by about 0.3 e at most, in perchlorates, where our DFT code's match a calculation with all the electrons."}, "notes": ["A Bader charge is not an oxidation state: in a salt it's usually smaller, and in an alloy it also counts how the atoms share the space.", "Our own script averages the atoms' charges, and gives any maximum of the density on a bond between two like atoms of a non-metal or metalloid to those atoms.", "The remaining notes are on the crystal's structure and ground state.", "In our tests on oxides, the gap in r²SCAN with a U missed measured ones by 0.5 eV on average, and was about as often too wide as too narrow.", "r²SCAN+U can choose the wrong magnetic order, or give one to a crystal that really has none."], "structure": {"cell": {"a": 7.299, "b": 10, "c": 5.337}, "sites": [["Co", "8d", 0.0927, 0.0651, 0.2469], ["Se", "4c", 0.3162, 0.25, 0.6476], ["O", "4c", 0.164, 0.25, 0.3964], ["O", "8d", 0.0423, 0.6204, 0.0742], ["F", "8d", 0.1584, 0.5456, 0.5739]], "relaxed_in": "r²SCAN+U (U = 2.3 eV on Co)", "starting_structure": "a measured one from the Crystallography Open Database"}, "values": {"mean_charges_e": {"Co": 1.51, "Se": 2.1, "O": -1.17, "F": -0.8}, "mean_basin_volumes_Å3": {"Co": 9.4, "Se": 14.3, "O": 13.1, "F": 12.5}}, "ground_state": {"method": "r²SCAN+U", "program": "our DFT code", "energy_above_hull_meV_per_atom": 0, "magnetic_order": "antiferromagnetic"}, "run_times": {"this_property": ["Our DFT code, r²SCAN+U single point with Bader charges (32 atoms, 96 k-points, spin-polarised): 2.0 min on 16 vCPUs (AMD EPYC)."]}}